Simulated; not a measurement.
{"formula": "C28H32CdO9", "space_group": "C2", "property": "relaxed structure and formation energy", "method": {"name": "r²SCAN+rVV10", "program": "dft", "known_error": "On molecular and organic crystals with hydrogen in our tests, none with a Hubbard U, it put 14 formation energies 0.1 eV per atom below their measured enthalpies, and made volumes 5% too small, on average. Its competing phases and elements may have used any of our builds. Put on one zero, their energies agreed within 0.13 meV per atom in nine of ten, but about one magnetic run in fifty ended in another state."}, "notes": ["The hull is built from a list of measured and predicted phases of these elements, in the same method. Most of those were relaxed by a learned potential and then loosely by DFT, which in a few left the potential's cell as it was.", "The formation energy leaves out zero-point energy, which matters with so much hydrogen.", "The cohesive energy is relative to free atoms, and not to free molecules.", "An organic compound can lie far above the hull and still keep, since its bonds change only over high barriers.", "The groups are judged by their atoms' distances, and leave out bonds to metals.", "A label such as H1 counts that element's sites, in the structure's order.", "The formation energy is relative to hcp Cd, H₂ molecules, graphite and O₂ molecules.", "Our list of phases has no other structure of this formula, so none was compared.", "In a crystal of molecules, the gap in r²SCAN+rVV10 was typically 35 to 45% narrower than by G₀W₀ in our tests."], "caution": "Some of these results are doubtful; see the notes after them.", "values": {"formation_energy_eV_per_atom": -0.342, "energy_above_hull_meV_per_atom": 137, "cohesive_energy_eV_per_atom": 4.88, "band_gap_eV": 3.04, "gap_is_direct": true, "least_direct_gap_eV": 3.04, "density_g_per_cm3": 1.65, "volume_Å3_per_atom": 9.01, "magnetic_order": "none", "covalent_groups_of_non_metals_per_formula_unit": {"H2O": 3, "C14H13O3": 2}, "dimensions_of_bonding": 0, "is_polar": true, "nearest_neighbours_Å": {"H–O": 0.98, "H–C": 1.08, "C–O": 1.26, "C–C": 1.37, "Cd–O": 2.25}, "neighbours": {"Cd": "6 O (2 at 2.25, 2 at 2.27 and 2 at 2.42 Å)", "H1 and H2": "1 O at 0.98 Å, facing 1 O at 1.80 to 1.97 Å (O–H···O 156 to 158°)", "H3, H5, H6, H7, H8, H9, H10, H11, H12, H13, H14, H15 and H16": "1 C at 1.08 to 1.10 Å", "H4": "1 O at 0.98 Å, facing 1 O at 1.74 Å (O–H···O 169°)", "C1": "2 O at 1.26 and 1.27 Å (120° apart) and 1 C at 1.52 Å", "C2": "3 H at 1.09 Å and 1 C at 1.52 Å", "C3": "1 H at 1.10 Å and 3 C at 1.52 Å", "C4, C11 and C12": "3 C at 1.38 to 1.52 Å", "C5, C7, C8, C10, C13 and C14": "1 H at 1.08 to 1.09 Å and 2 C at 1.37 to 1.42 Å (C–C–C 120 to 121°)", "C6": "3 H at 1.09 Å and 1 O at 1.42 Å", "C9": "1 O at 1.36 Å and 2 C at 1.38 and 1.42 Å", "O1": "2 H at 0.98 Å (104° apart)", "O2 and O3": "1 C at 1.26 to 1.27 Å and 1 Cd at 2.27 to 2.42 Å (C–O–Cd 88 to 95°)", "O4": "2 H at 0.98 Å (111° apart) and 1 Cd at 2.25 Å", "O5": "2 C at 1.36 and 1.42 Å (117° apart)"}, "shortest_distances_of_other_pairs_Å": {"Cd–C": 2.69}, "lowest_mixture_of_other_formulas": [{"formula": "C", "share_of_atoms": 0.343}, {"formula": "H2O", "space_group": "R-3", "share_of_atoms": 0.3, "formation_energy_eV_per_atom": -1.067, "structure_is_from": "the Materials Project"}, {"formula": "CH4", "space_group": "I-43m", "share_of_atoms": 0.286, "formation_energy_eV_per_atom": -0.258, "structure_is_from": "the Materials Project"}, {"formula": "Cd(OH)2", "space_group": "Cm", "share_of_atoms": 0.071, "formation_energy_eV_per_atom": -1.19, "structure_is_from": "the Materials Project"}], "energy_above_that_mixture_meV_per_atom": 137}, "measured": ["Measured at 295 K: a = 28.998 Å, b = 5.760 Å, c = 8.162 Å and β = 92.36° (Wang et al., CrystEngComm, 2012; COD 7207879). The relaxed volume is 7.4% smaller. In the measured cell, the relaxed fractional coordinates put the farthest atom 0.57 Å from its measured place.", "Measured: volume 9.73 Å³/atom (295 K, diffraction)."], "structure": {"cell": {"a": 29.626, "b": 5.624, "c": 7.594, "beta": 94.71}, "sites": [["Cd", "2a", 0, -0.023, 0], ["H", "4c", 0.0195, 0.9108, 0.4385], ["H", "4c", 0.0316, 0.7087, 0.7273], ["H", "4c", 0.0401, 0.3502, 0.5498], ["H", "4c", 0.0473, 0.5716, 0.9084], ["H", "4c", 0.064, 0.6048, 0.3067], ["H", "4c", 0.0926, 0.4905, 0.6121], ["H", "4c", 0.0909, 0.1863, 0.5519], ["H", "4c", 0.1066, 0.1409, 0.8703], ["H", "4c", 0.1155, 0.7945, 0.1545], ["H", "4c", 0.152, 0.3176, 0.8009], ["H", "4c", 0.1538, 0.1354, 0.4112], ["H", "4c", 0.1591, 0.1561, 0.0021], ["H", "4c", 0.1867, 0.5895, 0.6246], ["H", "4c", 0.1949, 0.8617, 0.0909], ["H", "4c", 0.2263, 0.2449, 0.8851], ["H", "4c", 0.2336, 0.0032, 0.423], ["C", "4c", 0.056, 0.2622, 0.2016], ["C", "4c", 0.0757, 0.3599, 0.5231], ["C", "4c", 0.0804, 0.4323, 0.3323], ["C", "4c", 0.1292, 0.4609, 0.2892], ["C", "4c", 0.1414, 0.6646, 0.1953], ["C", "4c", 0.1431, 0.1535, 0.8672], ["C", "4c", 0.1621, 0.2949, 0.3398], ["C", "4c", 0.1854, 0.7024, 0.1585], ["C", "4c", 0.2015, 0.9228, 0.7568], ["C", "4c", 0.2134, 0.7112, 0.6711], ["C", "4c", 0.2076, 0.3289, 0.3025], ["C", "4c", 0.2198, 0.5385, 0.2122], ["C", "4c", 0.2344, 0.0827, 0.8174], ["C", "4c", 0.2424, 0.1652, 0.3566], ["O", "2b", 0, 0.8042, 0.5], ["O", "4c", 0.0416, 0.0646, 0.2564], ["O", "4c", 0.0497, 0.3176, 0.0405], ["O", "4c", 0.0424, 0.7277, 0.8515], ["O", "4c", 0.1565, 0.9495, 0.7731]], "relaxed_in": "r²SCAN+rVV10", "before_relaxation": {"source": "a measured one from the Crystallography Open Database", "space_group": "C2", "cell": {"a": 28.998, "b": 5.76, "c": 8.162, "beta": 92.36}, "sites": [["Cd", "2a", 0, 0, 0], ["H", "4c", 0.0206, 0.8515, 0.4523], ["H", "4c", 0.0399, 0.7087, 0.7794], ["H", "4c", 0.0433, 0.2683, 0.5565], ["H", "4c", 0.0539, 0.6454, 0.943], ["H", "4c", 0.0627, 0.5361, 0.3584], ["H", "4c", 0.0885, 0.4031, 0.6099], ["H", "4c", 0.0916, 0.1485, 0.5433], ["H", "4c", 0.1125, 0.2099, 0.9147], ["H", "4c", 0.1132, 0.74, 0.199], ["H", "4c", 0.1544, 0.3331, 0.8356], ["H", "4c", 0.1581, 0.1523, 0.4107], ["H", "4c", 0.1617, 0.1975, 0.0012], ["H", "4c", 0.1839, 0.655, 0.6533], ["H", "4c", 0.1865, 0.8248, 0.1193], ["H", "4c", 0.2302, 0.23, 0.8866], ["H", "4c", 0.2427, 0.0551, 0.4106], ["C", "4c", 0.0541, 0.2377, 0.2301], ["C", "4c", 0.0752, 0.2928, 0.5334], ["C", "4c", 0.0785, 0.3855, 0.3606], ["C", "4c", 0.1283, 0.4328, 0.314], ["C", "4c", 0.1373, 0.6385, 0.2258], ["C", "4c", 0.145, 0.2005, 0.8972], ["C", "4c", 0.1639, 0.2879, 0.3532], ["C", "4c", 0.1813, 0.6905, 0.1789], ["C", "4c", 0.2001, 0.9548, 0.7755], ["C", "4c", 0.2085, 0.7506, 0.6858], ["C", "4c", 0.2101, 0.3375, 0.3086], ["C", "4c", 0.2183, 0.5416, 0.2208], ["C", "4c", 0.2357, 0.0981, 0.8247], ["C", "4c", 0.2478, 0.1919, 0.3536], ["O", "2b", 0, 0.7748, 0.5], ["O", "4c", 0.0412, 0.0335, 0.2625], ["O", "4c", 0.0462, 0.3213, 0.0902], ["O", "4c", 0.0489, 0.7546, 0.8744], ["O", "4c", 0.1544, 0.9951, 0.809]]}}, "notes_on_the_results": {"notes": ["DFT reaches this structure both by itself and after a learned potential has taken the relaxation's first steps. No distortion of lower symmetry was looked for, except any that an order of spins or orbitals brings, so the crystal may be unstable against one.", "The crystal's relaxation moved far from the starting structure.", "Its volume ends 7% smaller and its cell's c ends 7% shorter than in the measured structure from which it began. The calculation leaves out thermal and zero-point expansion.", "The strongest bonds, judged by their lengths, form separate CdH₃₀C₂₈O₈ and H₂O groups, and the shortest contact between those is H–O at 1.74 Å. That joins two of one kind of part, and not parts of different kinds. Between atoms other than H it is O–O at 2.72 Å.", "No moments survive from a start with parallel spins.", "The band gap is direct, at the zone-boundary point k = (1, 0, 0). The valence bands are as high at a point near k = (0.83, 0.3, 0.13), to within 0.01 eV. The conduction bands are as low at Γ, to within 0.01 eV. Here k is in the reciprocal axes of the conventional cell."]}, "run_times": {"relaxation_and_ground_state": ["The learned potential PET-MAD, first guess at the structure, which DFT may not use (70 atoms): 53 s on 4 vCPUs (AMD EPYC).", "r²SCAN+rVV10 single point, 2 runs (70 atoms, 15 k-points, spin-polarised): 22 to 38 s each on 16 vCPUs (Intel Xeon).", "r²SCAN+rVV10 relaxation, 4 runs (70 atoms): from 15 s (15 k-points, 2 steps) to 53 s (15 k-points, 15 steps) on 16 vCPUs, summing to 2.4 min.", "r²SCAN+rVV10 single point with band energies, 2 runs (70 atoms, 15 k-points): 27 s (bands at 25 k-points) and 39 s (bands at 38 k-points) on 16 vCPUs (AMD EPYC).", "Together these used 76 vCPU-minutes."]}}